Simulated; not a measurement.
{"formula": "Na2Ni(SeO4)2", "space_group": "P-1", "property": "effective masses", "method": {"name": "r²SCAN+U without spin–orbit coupling or phonons, as the bare bands' conductivity masses, averaged over each edge's carriers at 300 K", "program": "The DFT code and BoltzTraP2 26.3.1"}, "notes": ["A carrier's mass is the harmonic mean over directions.", "The distance to the next band is the least at one k-point, among the states within 0.1 eV of the edge.", "A density-of-states mass is that of one band with both spins which would hold as many carriers.", "The moments are held in their order, which a real crystal may have lost at 300 K. Another order, even of nearly the same energy, can halve or double a heavy mass.", "These masses can depend strongly on the U, and with the same U two codes differed by a quarter in one of our tests. Real carriers in such a crystal may hop as small polarons, which are left out.", "Coordinates of k are in the reciprocal axes of the conventional cell.", "The remaining notes are on the crystal's structure and ground state.", "In our tests on oxides of divalent Mn or Ni, the gap in r²SCAN with a U was mostly too narrow, by up to 1.8 eV.", "r²SCAN+U can choose the wrong magnetic order, or give one to a crystal that really has none."], "caution": "Some of these results are doubtful; see the notes after them.", "structure": {"cell": {"a": 4.812, "b": 5.92, "c": 6.931, "alpha": 68.85, "beta": 78.25, "gamma": 73.4}, "sites": [["Na", "2i", 0.2726, 0.2577, 0.3461], ["Ni", "1a", 0, 0, 0], ["Se", "2i", 0.3765, 0.3182, 0.7983], ["O", "2i", 0.255, 0.6008, 0.6498], ["O", "2i", 0.1893, 0.2452, 0.033], ["O", "2i", 0.283, 0.7019, 0.174], ["O", "2i", 0.3303, 0.1034, 0.712]], "relaxed_in": "r²SCAN+U (U = 2.4 eV on Ni)", "starting_structure": "a calculated one from the Open Quantum Materials Database"}, "values": {"electron_mass_mₑ": 0.71, "electron_masses_by_direction_mₑ": {"at 9° from [11−1]": 0.61, "at 16° from [1−10]": 0.72, "at 11° from [101]": 0.81}, "electron_density_of_states_mass_mₑ": 0.47, "effective_density_of_conduction_states_at_300_K_per_cm3": 8.1e+18, "conduction_bottom_at": "Γ", "distance_to_the_next_conduction_band_of_its_spin_eV": 0.34, "distance_to_the_conduction_bottom_of_the_other_spin_eV": 0.04, "hole_mass_mₑ": 8.4, "hole_masses_by_direction_mₑ": {"at 21° from [01−1]": 4.8, "at 12° from [101]": 10, "at 22° from [1−1−1]": 19}, "hole_density_of_states_mass_mₑ": 8.9, "effective_density_of_valence_states_at_300_K_per_cm3": 6.7e+20, "valence_top_at": "zone-boundary point k = (0.5, 0, 0)", "distance_to_the_next_valence_band_of_its_spin_eV": 0.4, "distance_to_the_valence_top_of_the_other_spin_eV": 0.26}, "ground_state": {"method": "r²SCAN+U", "program": "dft", "energy_above_hull_meV_per_atom": 29, "magnetic_order": "ferromagnetic", "kind_of_order_is_decided_in_this_method": false}, "notes_on_the_results": {"notes": ["The remaining notes are on the crystal's structure and ground state.", "The crystal's relaxation moved far from the starting structure.", "The magnetic order is undecided, since the lowest states are too close to rank with confidence."], "on_the_method": {"known_error": "We have no test on magnets or on bands as narrow as its holes', whose masses depend strongly on the functional and the U, and whose real carriers often hop as small polarons."}}, "run_times": {"this_property": ["r²SCAN+U single point with band energies, 5 runs (13 atoms, 240 k-points, spin-polarised): from 18 s (bands at 299 k-points) to 42 s (bands at 158 k-points) on 16 vCPUs, summing to 2.5 min.", "BoltzTraP2, band interpolation and Boltzmann transport (13 atoms, 5 bands, 616 irreducible k-points): 11 s on 4 vCPUs (Intel Xeon).", "Together these used 40 vCPU-minutes."]}}